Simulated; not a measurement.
{"molecule": "GaMeCl2", "what": "The cross section and rate for the ionisation of dichloro(methyl)gallium by electrons, with its polarisability, in the gas", "formula": "CH3Cl2Ga", "ligands": {"Me": "methyl"}, "about": "Each species is calculated as one molecule in vacuum, in its lowest form found. Molecules are chosen to fill series, and some have never been made.", "series": ["The ions of MMeCl2, in the gas", "The ions of GaCl2X, in the gas", "The ions of GaMeX2, in the gas", "The ions of GaMe₃₋ₙClₙ, in the gas", "The ions of GaMeClₙ, in the gas"], "method": {"structure": "The lowest form found of the neutral, a singlet, from starts that the learned potential OrbMol-v2 proposed. It was relaxed in ωB97X-D3(BJ), in PySCF.", "cross_section": "The binary-encounter-Bethe (BEB) model of Kim and Rudd (Phys. Rev. A 50, 3954), a formula with no fitted constant, on the binding and kinetic energies of Hartree–Fock orbitals from PySCF 2.15.1. Those are in def2-TZVP. The level with the largest share (97%) of the orbital that ωB97X-D3(BJ)'s ion lacks is moved to ωB97M-V's vertical ionisation energy, as is any that lies above that, and the others keep Hartree–Fock's energies, which are often too deep. The rates depend strongly on those levels, so they're rougher than the peak. It's the total over all the ions that a collision gives, but leaves out excitation followed by autoionisation. Orbitals of like energies are listed together. Atoms beyond Ne have that basis uncontracted, and SBKJC core potentials, after Huo and Kim (Chem. Phys. Lett. 319, 576). Ionisation from those cores is left out.", "on_G₀W₀'s_levels": "The same sum, on ωB97X-D3(BJ)'s orbitals in that basis, with their binding energies from PySCF's G₀W₀ (density-fitted, by analytic continuation), and with no level moved. Each estimates a band of the photoelectron spectrum, without spin–orbit coupling, though beyond about 20 eV a real band often breaks up into satellites. Levels that DFT puts deeper than 40 eV only keep DFT's energies, and are marked so. A level's make-up is Löwdin's, in the free atoms' orbitals.", "dipole_and_polarisability": "ωB97M-V without its VV10 term, in PySCF, with all electrons in x2c-TZVPPall and diffuse functions. The polarisability is the electronic part alone, from the dipole in small static fields."}, "checks_against_measurements": ["On 13 measured peak cross sections of main-group molecules (etchants, CO2 and halides of Si, Ga, Ge and Sn), BEB on Hartree–Fock's levels is off by a mean of 1.54 Å² (20.6%), and it misses the limits that were set beforehand (20% in values, 50% in their differences, and 85% of those with the right sign). Its mean signed error is -9.8%, and its largest is 3.71 Å². Its differences between related molecules are 38% off, and 10 of the 11 that are clearly not zero have the right sign. On those 13, BEB on G₀W₀'s levels is off by 22.7%, and misses the limits too. On 7 more (alcohols, oxides of nitrogen and C2H2), which are too few to judge, the two are off by 12.5% and 20.6%, or 16.1% and 19.5% with a rough value for SiMe4.", "The rates, and the cross sections away from the peak, aren't checked.", "On 240 measured photoelectron bands up to 20 eV, of 50 small closed-shell molecules with no metal (matched in order), G₀W₀ is off by a mean of 0.24 eV (1.6%) and at most 1.0 eV, which passes the limit of 3% that was set beforehand. On 58 measured first bands of closed shells, many with heavy atoms, G₀W₀ is off by a mean of 0.15 eV (1.3%) and at most 0.5 eV, which passes the limit of 3% that was set beforehand. Radicals' aren't checked.", "On 16 measured polarisabilities (of hydrides, halides, three metallocenes and OsO4), ωB97M-V is off by a mean of 0.31 Å³ (3.6%), which passes the limit of 6% that was set beforehand, as do its trends. It had no case like this one, so this counts as unchecked."], "vertical_ionisation_energy_eV": {"ωB97M-V": 11.1, "PBE0-D3(BJ)": 10.76, "r²SCAN-D4": 10.55, "B2GP-PLYP-D3(BJ)": 11.04, "CCSD(T)": 11.2}, "Hartree–Fock_orbitals_[binding_eV,kinetic_eV,electrons]": [[11.8, 32.7, 2, "moved to the ionisation energy"], [12.3, 24.9, 4], [12.9, 22.4, 2], [13.4, 23.1, 2], [13.6, 28.1, 2], [15.8, 26.0, 4], [16.4, 23.4, 2], [26.0, 37.4, 2], [28.8, 33.8, 2], [29.4, 27.2, 2], [33.5, 344.1, 10], [124.6, 166.7, 6], [180.6, 88.6, 2], [305.9, 435.9, 2]], "BEB_cross_section_Å²": {"12 eV": 0.0904, "15 eV": 1.27, "20 eV": 4.09, "30 eV": 7.86, "50 eV": 11.0, "70 eV": 11.6, "100 eV": 11.3, "200 eV": 8.97, "500 eV": 5.38, "1000 eV": 3.33}, "its_peak": {"eV": 74, "Å²": 11.6}, "BEB_rate_coefficient_for_Maxwellian_electrons_m³_per_s": {"kT = 2 eV": {"value": 1.7e-16, "with_the_methods'_highest_and_lowest_ionisation_energies": [1.6e-16, 1.9e-16]}, "kT = 3 eV": {"value": 1.8e-15, "with_the_methods'_highest_and_lowest_ionisation_energies": [1.7e-15, 1.9e-15]}, "kT = 5 eV": {"value": 1.4e-14, "with_the_methods'_highest_and_lowest_ionisation_energies": [1.4e-14, 1.4e-14]}, "kT = 10 eV": {"value": 7.7e-14, "with_the_methods'_highest_and_lowest_ionisation_energies": [7.7e-14, 7.9e-14]}}, "on_G₀W₀'s_levels": {"G₀W₀_levels_[binding_eV,kinetic_eV,electrons,make-up]": [[11.3, 34.8, 2, "62% Cl 3p, 30% C 2p"], [11.7, 25.8, 4, "99% Cl 3p"], [12.3, 23.0, 2, "88% Cl 3p"], [12.7, 24.1, 2, "60% Cl 3p, 22% C 2p"], [12.9, 30.2, 2, "84% Cl 3p"], [15.0, 26.7, 4, "57% C 2p, 35% H 1s"], [15.6, 24.5, 2, "47% Cl 3p, 27% Ga 4s"], [23.0, 46.3, 2, "49% C 2s, 36% H 1s"], [24.4, 102.8, 2, "66% Cl 3s, 23% Ga 3d"], [25.1, 101.3, 2, "63% Cl 3s, 23% Ga 3d"], [27.5, 265.8, 4, "76% Ga 3d"], [27.5, 347.7, 6, "98% Ga 3d"], [106.6, 165.6, 6, "100% Ga 3p", "DFT's"], [157.4, 87.9, 2, "99% Ga 3s", "DFT's"], [280.0, 435.5, 2, "99% C 1s", "DFT's"]], "BEB_cross_section_Å²": {"12 eV": 0.129, "15 eV": 1.65, "20 eV": 4.77, "30 eV": 8.8, "50 eV": 11.9, "70 eV": 12.5, "100 eV": 12.1, "200 eV": 9.69, "500 eV": 5.87, "1000 eV": 3.64}, "its_peak": {"eV": 72, "Å²": 12.5}, "BEB_rate_coefficient_for_Maxwellian_electrons_m³_per_s": {"kT = 2 eV": 2.2e-16, "kT = 3 eV": 2.2e-15, "kT = 5 eV": 1.6e-14, "kT = 10 eV": 8.7e-14}, "agreement": "Its first level, at 11.28 eV, is 2% above ωB97M-V's vertical ionisation energy without its spin–orbit shift. Its peak is 8% above that on Hartree–Fock's levels, and its rate at kT = 3 eV is 24% above theirs."}, "in_ωB97M-V": {"dipole_moment_D": 2.82, "mean_polarisability_Å³": 10.2}, "atoms_in_ωB97X-D3(BJ)_Å": "Ga 0.000 0.000 0.000; C -0.897 -1.246 1.186; H -1.794 -1.629 0.694; H -1.204 -0.736 2.100; H -0.244 -2.083 1.431; Cl 1.787 -0.472 -1.064; Cl -0.728 1.972 -0.367", "run_times": ["ωB97X-D3(BJ) relaxations of a neutral species, with its vibrations, and its single points in four functionals and with spin–orbit coupling, and its ions at that structure, its Hartree–Fock orbitals and its dipole in small fields, in PySCF (7 atoms): 336 s on 4 vCPUs (AMD EPYC).", "ωB97X-D3(BJ) single points of a neutral and its cation, with the neutral's Hartree–Fock orbitals and G0W0 levels, in PySCF (7 atoms): 60 s on 4 vCPUs (AMD EPYC)."]}